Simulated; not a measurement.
{"formula": "La2Ni3RhP4", "space_group": "P-4m2", "property": "orbital make-up of the electronic states", "method": {"name": "r²SCAN, with Löwdin's projections of the states", "program": "our DFT code", "known_error": "In our tests on 61 crystals, our DFT code and VASP agreed within 0.05 eV on a centre and 1 point on a share nine times in ten, but another choice of orbitals often changes a share by 10 to 60% of itself, and typically moves a centre by 0.1 eV, or by 0.3 for an early metal's d and 0.7 for a metal's p."}, "notes": ["Our DFT code projects the states on free atoms' orbitals, made orthogonal by Löwdin's method, and our own script averages over energy, so counts and shares are approximate.", "A shell's centre is the mean energy of the middle 80% of its filled states, over all its element's atoms, and its marks are the means around their 10% and 90% points. Its count includes its share of the bonds, so a formally empty shell has one too.", "Energies are from the Fermi level, and states are counted down to −12 eV, or −17 for La 5d and P 3p. A shell may have gaps between its marks, so its centre is a mean and needn't be a level. Weight in a distant band can pull a mark far out, and the centre too.", "Densities of states are of both spins, and are converged to about 5%, except beside narrow peaks and in dips. Those at the Fermi level are averaged over about 0.1 eV, so beside a steep edge they take in its tail.", "The rest of the states lies in shells that aren't named, such as most elements' outer s, or in no orbital, as between the atoms. Most metals' empty p shells aren't projected on, so their neighbours' counts and shares take in part of that weight.", "The d shell of La is wide enough to take in part of the neighbours' states, so its weight in the filled states and at the Fermi level can be too high.", "The f shell of La is empty in the free atom, so its count is mixed in from other states, and its weight in the filled states and at the Fermi level depends much on the projection.", "The remaining notes are on the crystal's structure and ground state.", "r²SCAN can give a metal moments that are too large, or that the real one lacks, and can choose the wrong order."], "caution": "The crystal's structure or ground state is in some doubt; see the notes after the results.", "structure": {"cell": {"a": 4.106, "c": 9.397}, "sites": [["La", "2g", 0, 0.5, 0.2579], ["Ni", "1a", 0, 0, 0], ["Ni", "2g", 0, 0.5, 0.608], ["Rh", "1b", 0.5, 0.5, 0], ["P", "1c", 0.5, 0.5, 0.5], ["P", "1d", 0, 0, 0.5], ["P", "2g", 0, 0.5, 0.8628]], "relaxed_in": "r²SCAN", "starting_structure": "a calculated one from the Alexandria database"}, "values": {"filled_shells": {"La 5d": {"electrons_per_atom": 2.4, "centre_eV": null, "lower_mark_eV": null, "upper_mark_eV": -0.7}, "La 4f": {"electrons_per_atom": 0.2, "centre_eV": -2.33, "lower_mark_eV": -6.2, "upper_mark_eV": -0.4}, "Ni 3d": {"electrons_per_atom": 8.8, "centre_eV": -2.62, "lower_mark_eV": -4.6, "upper_mark_eV": -1.3}, "Rh 4d": {"electrons_per_atom": 8.3, "centre_eV": -3.17, "lower_mark_eV": -5.4, "upper_mark_eV": -1.1}, "P 3p": {"electrons_per_atom": 3.6, "centre_eV": -4.39, "lower_mark_eV": -6.8, "upper_mark_eV": -1.3}}, "states_at_the_fermi_level_per_eV_per_atom": 0.33, "mean_states_per_eV_per_atom_in_ranges_from_the_fermi_level": {"−1.5 to 0 eV": 0.51, "−0.3 to 0 eV": 0.35, "0 to 0.3 eV": 0.5, "0 to 1.5 eV": 0.38}, "shares_at_the_fermi_level_percent": {"Ni 3d": 35, "P 3p": 23, "Rh 4d": 17, "La 5d": 14, "La 4f": 4, "the rest": 7}, "states_at_the_fermi_level_per_eV_per_atom_of_its_element": {"La 5d": 0.23, "La 4f": 0.061, "Ni 3d": 0.39, "Rh 4d": 0.56, "P 3p": 0.19}}, "ground_state": {"method": "r²SCAN", "program": "our DFT code", "energy_above_hull_meV_per_atom": 35, "magnetic_order": "ferromagnetic", "kind_of_order_is_decided_in_this_method": false}, "notes_on_the_results": {"notes": ["Part of La 5d lies far down, among the s bands, which pull its lower mark down to −10.2 eV, and can pull its centre too, which comes out at −3.61 eV, so neither is given as a value.", "Within 1.5 eV of the Fermi level the density of states, per eV and atom and averaged over about 0.1 eV, is highest (0.87) at the lower end of that range. Within 1.5 eV of the Fermi level it is lowest (0.21) at +1.15 eV.", "The remaining notes are on the crystal's structure and ground state.", "The magnetic order is undecided, since the lowest states are too close to rank with confidence."]}, "run_times": {"this_property": ["Our DFT code, r²SCAN single point with density of states (10 atoms, 324 k-points, 1,792-point k-mesh for the density of states, spin-polarised): 95 s on 16 vCPUs (AMD EPYC)."]}}